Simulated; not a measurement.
{"formula": "Sc2O3", "space_group": "Ia-3", "property": "point defect", "of": {"defect": "N on O's site"}, "method": {"name": "HSE06 supercell at one k-point, with the atoms relaxed from where r²SCAN left them after a search in PBEsol, and corrected for its size, with r²SCAN's changes of energy in a larger supercell of 160 atoms", "program": "VASP 6.6.1, with our DFT code for the band gap and the permittivities, and pydefect 0.10.1 for the correction", "known_error": "Only two deep acceptors' levels were checked, which were 0.06 and 0.13 eV deeper than measured; those tests had no larger supercell and no relaxation in the hybrid."}, "notes": ["The remaining notes are on the crystal's structure and ground state.", "The gap in r²SCAN is typically 20 to 30% too narrow, by our tests."], "caution": "Some of these results are doubtful; see the notes after them.", "values": {"host_band_gap_eV": 5.72, "stable_charges": [3, 2, 1, 0, -1], "further_charges_may_be_stable": true, "transition_levels": [{"charges": "+3/+2", "above_valence_band_eV": 1.04, "below_conduction_band_eV": 4.68}, {"charges": "+2/+1", "above_valence_band_eV": 1.81, "below_conduction_band_eV": 3.9}, {"charges": "+1/0", "above_valence_band_eV": 1.86, "below_conduction_band_eV": 3.85}, {"charges": "0/-1", "above_valence_band_eV": 2.21, "below_conduction_band_eV": 3.5}], "capture_of_a_carrier": {"charge_before": 0, "captures": "electron", "zero_phonon_line_eV": 3.5, "relaxation_energy_eV": 1.1, "mean_phonon_energy_meV": 63, "huang_rhys_factor": 17.3, "classical_barrier_to_nonradiative_capture_eV": 1.32, "emission_peak_if_radiative_eV": 2.4, "emission_width_at_300_K_eV": 0.68}}, "structure": {"cell": {"a": 9.836}, "sites": [["Sc", "8a", 0, 0, 0], ["Sc", "24d", 0.2859, 0, 0.25], ["O", "48e", 0.0955, 0.1415, 0.6312]], "relaxed_in": "r²SCAN", "starting_structure": "a measured one from the Crystallography Open Database"}, "ground_state": {"method": "r²SCAN", "program": "our DFT code", "energy_above_hull_meV_per_atom": 0, "magnetic_order": "none"}, "notes_on_the_results": {"notes": ["Charges from +3 to −1 were calculated, in a supercell of 80 atoms whose images lie 9.8 Å apart. There, at one mean-value k-point, away from Γ, VASP relaxed 36 defect structures with PBEsol, and then, with r²SCAN, the best at each charge that the defect held. A relaxation stops, often at its first step in the second functional, once it is predicted to gain under 4 meV more in the first or 8 meV in the second, and that gain is counted. One that runs out of steps may have up to 50 meV left. The size correction (after Kumagai and Oba) uses a static permittivity of 15.6.", "VASP then relaxed the perfect cell and five of the defect's structures in HSE06, on the same lattice. The perfect cell's atoms moved by up to 0.01 Å, which gained 0.01 eV, and the defect's structures were given the same moves beforehand. The valence-band top is the perfect cell's highest level, moved by r²SCAN's step from its k-point to the true top. The gap of 5.72 eV is HSE06's by our DFT code on r²SCAN's structure, plus the 0.02 eV by which relaxing widened it at the cell's k-point.", "With r²SCAN, VASP also relaxed the states that are stable or nearly so in a larger supercell, of 160 atoms whose images lie 13.9 Å apart, and corrected them likewise. That changed their energies by +0.16 eV at +3, +0.03 eV at +2, −0.01 eV at +1, 0.00 eV at 0 and +0.02 eV at −1. HSE06 wasn't run in that cell, and its energies at those charges are given the same changes. A still larger cell might move a level by up to as much again, either way.", "As the Fermi level rises through the gap, the defect's charge goes from +3 to +2, then +1, then 0, then −1. (+3/+2) lies 1.04 eV above the valence-band top and 4.68 eV below the conduction-band bottom. (+2/+1) lies 1.81 eV above the valence-band top and 3.90 eV below the conduction-band bottom. (+1/0) lies 1.86 eV above the valence-band top and 3.85 eV below the conduction-band bottom. (0/−1) lies 2.21 eV above the valence-band top and 3.50 eV below the conduction-band bottom.", "Counting from the valence-band top, the study from r²SCAN's energies, in HSE06's gap of 5.70 eV on r²SCAN's structure, has (+3/+2) at 0.99 eV; (+2/0) at 1.64 eV; (0/−1) at 2.16 eV.", "At a charge of −1, it has 4 Sc at 2.04 to 2.11 Å, where O had 4 Sc at 2.08 to 2.16 Å. At a charge of 0, with one unpaired electron and 69% of the atoms' spin on one N, it has 4 Sc at 2.10 to 2.30 Å, where O had 4 Sc at 2.08 to 2.16 Å. At a charge of +1, it has 1 O at 1.54 Å and 3 Sc at 2.05 to 2.24 Å, where O had 4 Sc at 2.08 to 2.16 Å (of which 1 Sc is now 2.90 Å away), and lies 0.7 Å off the site, and one O atom has moved 0.7 Å towards the defect's site. At a charge of +2, with one unpaired electron and 87% of the atoms' spin on one N and one O, it has 1 O at 1.37 Å and 1 Sc at 2.10 Å, where O had 4 Sc at 2.08 to 2.16 Å (of which 3 Sc are now 2.38 to 3.00 Å away), and lies 0.7 Å off the site, and one O atom has moved 0.8 Å towards the defect's site. At a charge of +3, with two unpaired electrons and 88% of the atoms' spin on one N and one O, it has 1 O at 1.27 Å and 1 Sc at 2.27 Å, where O had 4 Sc at 2.08 to 2.16 Å (of which 3 Sc are now 2.49 to 3.21 Å away), and lies 0.9 Å off the site, and one O atom has moved 0.7 Å towards the defect's site.", "The defect's own relaxation in HSE06 gained 0.03 eV at +3, 0.01 eV at +2, 0.00 eV at +1, 0.01 eV at 0 and 0.00 eV at −1.", "At a charge of 0 the defect can capture an electron from the conduction-band bottom, which frees 3.50 eV. The atoms then move, by 1.5 amu^½ Å in mass-weighted distance, and give 1.10 eV to phonons, so the emission peaks at 2.40 eV. Of that relaxation, 0.34 eV is the correction for the cell's size, mostly for the ions' polarisation beyond it. The motion and its forces are only those within the cell. By the forces that set off that motion, the phonons' mean energy is 63 meV, and so the Huang–Rhys factor is 17. That makes the band 0.62 eV wide at half its height in the cold, and 0.68 eV at 300 K. The two states' parabolas cross 1.3 eV up, which is the classical barrier to capture without light. Any error in HSE06's gap passes into these energies. Stiff modes rule the phonons' mean energy, so the Huang–Rhys factor is a lower bound. In our one test, HSE06 put the emission of C in GaN 0.6 eV too low.", "No charge more positive than +3 was calculated, though it may reach one, so a level may be missing. Each charge's spin was chosen in PBEsol, at a k-point that splits degenerate levels, so a higher one may be the true one. Only the nearest neighbours are listed, so longer bonds may be left out.", "The charge +1 is stable by only 0.03 eV, which is within this method's error, so it may not be stable at all. HSE06 often makes so wide a gap too narrow, by a few tenths of an eV or, in the widest, by over 2 eV, so levels may lie further from one edge or both than is given, and one just inside the true gap may be missed.", "The remaining notes are on the crystal's structure and ground state.", "Only estimates put some other structures of this formula higher, so one may still be lower. They rest partly on a stored DFT result in ABINIT's r²SCAN, shifted by a fit to the scale of our DFT code's r²SCAN, and partly on a structure that a learned potential relaxed, and DFT didn't."]}, "run_times": {"this_property": ["Our DFT code, r²SCAN single point (40 atoms, 3×3×3 k-mesh): 9 s on 4 vCPUs (AMD EPYC).", "Our DFT code, HSE06 single point with band energies (40 atoms, 3×3×3 k-mesh, bands at 3 k-points): 2.1 min on 16 vCPUs (AMD EPYC).", "Our DFT code, r²SCAN single point with band energies (40 atoms, 4×4×4 k-mesh, bands at 4 k-points): 6 s on 16 vCPUs (AMD EPYC).", "Our DFT code, r²SCAN DFPT Γ-point phonons, permittivity and Born charges with their ground state (40 atoms, 3×3×3 k-mesh, further k-points of its own for the field's response): 77 s on 16 vCPUs (AMD EPYC).", "pydefect, finite-size charge corrections, 47 runs: 2 to 3 s each on 4 vCPUs, summing to 2.0 min.", "Its runs, timed or not, include those on the perfect crystal, and the semilocal search for the defect's structures."]}}